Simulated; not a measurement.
{"formula": "C10H11BrO2", "space_group": "P2_1", "property": "refractive index and optical absorption", "method": {"name": "r²SCAN+rVV10 by independent particles, moved to HSE06's gap, without excitons, local fields, phonons or spin–orbit coupling", "program": "dft", "known_error": "In our tests on three crystals of molecules or rare-gas atoms the refractive index was 6 to 9% too high, partly because their relaxed cells are denser than the measured ones."}, "notes": ["Local fields, which are strong in a molecule or a molecular ion, would lower the index most along its bonds, and can halve the birefringence, though they hardly changed a carbonate's.", "The onsets rest on HSE06's gap, which is too narrow in such crystals, and leave out excitons, which lower a real edge and so take back much of that error, or reverse it. In our two tests, that gap lay 0.3 and 0.4 eV above the measured edge of absorption.", "Coordinates of k are in the reciprocal axes of the conventional cell.", "The remaining notes are on the crystal's structure and ground state.", "In a crystal of molecules, the gap in r²SCAN+rVV10 was typically 35 to 45% narrower than by G₀W₀ in our tests."], "values": {"refractive_index_at_long_wavelengths": 1.74, "electronic_permittivity": 3.03, "refractive_index_at_589_nm": 1.78, "refractive_index_at_589_nm_by_polarisation": {"along b": 1.65, "at 24° from a": 1.74, "at 27° from c": 1.93}, "birefringence_at_long_wavelengths": 0.249, "birefringence_at_589_nm": 0.289, "abbe_number": 28, "onset_of_direct_absorption_at_1_per_μm_eV": 4.27, "onset_above_band_gap_eV": 0.14, "onset_of_direct_absorption_at_10_per_μm_eV": 4.35, "direct_absorption_at_589_nm_per_μm": 0, "efficiency_of_an_ideal_solar_cell_0.5_μm_thick_by_direct_absorption_percent": 0.0}, "structure": {"cell": {"a": 6.251, "b": 8.828, "c": 8.195, "beta": 93.06}, "sites": [["C", "2a", -0.0014, 0, 0.2687], ["C", "2a", 0.0224, 0.7838, 0.8061], ["C", "2a", 0.0559, 0.1006, 0.5519], ["C", "2a", 0.0827, 0.6211, 0.8508], ["C", "2a", 0.2113, 0.3228, 0.2083], ["C", "2a", 0.2356, 0.9675, 0.2727], ["C", "2a", 0.2894, 0.1084, 0.5306], ["C", "2a", 0.3695, 0.0898, 0.3598], ["C", "2a", 0.3736, 0.2427, 0.2768], ["C", "2a", 0.4363, 0.1278, 0.6536], ["H", "2a", 0.0254, 0.5934, 0.9711], ["H", "2a", 0.0875, 0.3948, 0.7588], ["H", "2a", 0.0931, 0.8133, 0.6902], ["H", "2a", 0.1021, 0.8589, 0.8964], ["H", "2a", 0.2574, 0.6135, 0.8625], ["H", "2a", 0.2508, 0.4342, 0.1623], ["H", "2a", 0.2646, 0.8602, 0.3365], ["H", "2a", 0.2839, 0.9521, 0.1476], ["H", "2a", 0.3936, 0.6229, 0.3669], ["H", "2a", 0.4653, 0.5495, 0.6263], ["H", "2a", 0.4698, 0.7968, 0.7174], ["O", "2a", 0.0289, 0.6402, 0.3248], ["O", "2a", 0.0713, 0.5405, 0.5687], ["Br", "2a", 0.3915, 0.166, 0.8751]], "relaxed_in": "r²SCAN+rVV10", "starting_structure": "a measured one from the Crystallography Open Database"}, "ground_state": {"method": "r²SCAN+rVV10", "program": "dft", "energy_above_hull_meV_per_atom": 231, "magnetic_order": "none"}, "notes_on_the_results": {"notes": ["Every transition is moved up by 0.90 eV, which makes the least direct gap 4.25 eV, as in HSE06. The band gap in HSE06 is 4.13 eV, and without phonons nothing is absorbed between the two.", "The transition across r²SCAN+rVV10's least direct gap, at the zone-boundary point k = (0.5, 0, 0), is forbidden or nearly so: its Kane energy 2|p|²/m is under 0.01 eV. The first transition at that point whose mean Kane energy is 1 eV or more lies 1.76 eV higher. But absorption is strong just above that gap, so the transition across the least direct gap doesn't describe the edge.", "Some polarisation reaches 1 per μm at 4.25 eV, and at 4.36 eV all of them do, a spread of 0.11 eV. The first polarisation lies at 41° from a and the last at 35° from a, 75° apart.", "Up to 11 eV, the mean ε₂, smoothed by 0.1 eV, has peaks of 1.6 at 4.5 eV, 2.5 at 6.1 eV, 2.2 at 6.6 eV and 2.3 at 9.6 eV."]}, "run_times": {"this_property": ["HSE06 single point with band energies (48 atoms, 16 k-points, bands at 4 k-points): 35 s on 16 vCPUs (AMD EPYC).", "r²SCAN+rVV10 single point with independent-particle optics (48 atoms, 40 k-points, 183 bands, k·p interpolation between the k-points): 42 s on 16 vCPUs (AMD EPYC).", "r²SCAN+rVV10 single point with independent-particle optics (48 atoms, 40 k-points, 1 k-point for the optics, 67 empty bands): 28 s on 16 vCPUs (AMD EPYC).", "Together these used 28 vCPU-minutes."]}}